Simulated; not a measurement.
{"formula": "Al2S3", "space_group": "P6_1", "property": "Bader charges", "method": {"name": "r²SCAN, with Bader's analysis of the density", "program": "our DFT code", "known_error": "In our tests on over 100 crystals, our DFT code's and VASP's mean charges of an element differed by 0.01 e in the median, and by about 0.3 e at most, in perchlorates, where our DFT code's match a calculation with all the electrons."}, "notes": ["A Bader charge is not an oxidation state: in a salt it's usually smaller, and in an alloy it also counts how the atoms share the space.", "Our own script averages the atoms' charges, and gives any maximum of the density on a bond between two like atoms of a non-metal or metalloid to those atoms.", "The remaining notes are on the crystal's structure and ground state.", "The gap in r²SCAN is typically 20 to 30% too narrow, by our tests."], "values": {"mean_charges_e": {"Al": 2.35, "S": -1.57}, "mean_basin_volumes_Å3": {"Al": 5.1, "S": 32.2}}, "structure": {"cell": {"a": 6.559, "c": 17.199}, "sites": [["Al", "6a", 0.0102, 0.3542, 0], ["Al", "6a", 0.008, 0.3058, 0.6342], ["S", "6a", 0.0055, 0.6596, 0.6318], ["S", "6a", 0.0418, 0.7095, 0.991], ["S", "6a", 0.0486, 0.3486, 0.7784]], "relaxed_in": "r²SCAN", "starting_structure": "a calculated one from the Alexandria database"}, "ground_state": {"method": "r²SCAN", "program": "our DFT code", "energy_above_hull_meV_per_atom": 0, "magnetic_order": "none"}, "run_times": {"this_property": ["Our DFT code, r²SCAN single point with Bader charges (30 atoms, 108 k-points): 15 s on 16 vCPUs (AMD EPYC)."]}}